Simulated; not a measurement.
{"material": "amorphous SiO₂/largely crystalline HfO₂ with an oxide layer of 50% Ce and 50% Ti", "family": "dipole layers between amorphous silica and largely crystalline hafnia", "design": {"dopant": "Ti", "codopant": "Ce", "share": 50}, "added_cations_1e14_per_cm2": {"Ce": 3.63, "Ti": 3.63}, "method": "Learned potentials made this structure. NEP89 quenched the two films, and PET-MAD relaxed them, and then, with every mass set to 25 u, melted the middle of the stack at 5000 K, held it at 3200 K for 4.5 ps, cooled it to 1400 K in 9 ps and then to 100 K, and relaxed it. r²SCAN at 500 eV (PAW, Γ point, dipole correction) then relaxed it for up to 12 steps, towards 0.12 eV/Å. Atoms tagged 0 stayed where the potentials put them, and those tagged 2 moved as one body. The undoped stacks' and crystalline oxides' values were calculated beforehand in the DFT code, with the same PAW files. A threshold shift is the vacuum step of a blank, which is the same stack with a layer of HfO₂, less this stack's.", "check_against_measurements": "This method missed its check: for six elements, differences between mean shifts were 0.32 V off, where 0.25 was allowed and predicting no change gives 0.44. That supports a large change's direction, and not its size. The other quantities are unchecked. No measured shift was compared for Ce. Measured with Ti alone, in other stacks: about +0.25 V for 1 nm of its oxide (Maeng et al., Applied Physics Letters 96, 082905, 2010).", "limits": "There is no silicon channel, gate metal or fixed charge, and the layer was put at the interface by hand. The potentials have no explicit long-range electrostatics. PET-MAD's energies favour large dipoles more than r²SCAN's do, so it probably exaggerates differences between layers. The slab's free faces can set its gap. The melt's height is fixed by an assumed volume for each oxide, which the added thickness mostly repeats.", "note": "This is one small glass. Its step scatters from glass to glass by 0.6 to 1.2 V, depending on the layer, so only the mean of many is a prediction. A state's shares are as the DFT code divides it among the atoms, and another division would give other shares.", "zero_of_the_shifts": "The blank only adds HfO₂ to HfO₂, which should shift nothing, yet its vacuum step lies 0.26 ± 0.05 V from that of the stack with no layer, for an unknown cause. So the zero of these shifts is unsure by about that much, and those from the blank were mostly more negative than the measured ones.", "threshold_shift_of_all_cells_V": {"mean": -0.348, "standard_error": 0.055, "cells": 124, "mean_from_the_stack_with_no_layer": -0.085}, "r2SCAN": {"vacuum_step_hafnia_less_silica_eV": -1.03, "slab_gap_eV": 1.333, "highest_filled_state_shares": {"O": 0.92, "Si": 0.0, "Hf": 0.05, "Ce": 0.02, "Ti": 0.0}, "lowest_empty_state_shares": {"O": 0.04, "Si": 0.0, "Hf": 0.0, "Ce": 0.95, "Ti": 0.0}, "threshold_shift_V": -0.141, "largest_force_left_eV_per_angstrom": 0.091, "dopants": {"Ce": {"effective_coordination_number": 4.4, "oxygen_bond_angstrom": 2.172, "share_of_its_oxygens_on_Si": 0.33, "share_of_its_oxygens_on_Hf": 0.56}, "Ti": {"effective_coordination_number": 4.23, "oxygen_bond_angstrom": 1.858, "share_of_its_oxygens_on_Si": 0.36, "share_of_its_oxygens_on_Hf": 0.36}}, "Si_O_Si_bridges": 41, "oxygens_on_one_Si": 14, "O_O_bonds": 0}, "structure_from_the_learned_potentials": {"cell_angstrom": [10.5, 10.5, 29.0], "elements": "O O O O O Si Si O O O O O O O Si O O Si O O O Si Si Si Si O O Si O O O Si O Si O O O O O O O Si O O O Si O Si O O Si Si O O Si O Si O O Si Si O O O Si O Si O O Si O Si Hf Hf Hf Hf Hf O O O O Hf O O Hf O Hf Hf Hf O O O O Hf O Hf O O O O O O O O O O O O O O O Hf Hf O Hf O Hf O O O Hf O Hf O O O O Hf O Hf O Hf Hf Hf O O O O O O O O O Hf O O O O Ce O Ti O O O O Ti O Ti O O O Ce Ce Ti O Ce O O", "tags": "111011110011111000011110100010110000011011011000010000010010110001100001212121212122212122111222111222212211211212212212111122111111212212212211111111111111111111111111", "positions_angstrom": [[4.082, 1.394, 12.054], [2.264, 7.71, 10.37], [2.251, 4.503, 9.885], [6.349, 4.383, 5.656], [6.941, 9.175, 8.805], [3.137, 7.157, 11.65], [2.801, 8.646, 17.142], [4.673, 7.053, 11.28], [3.03, 7.819, 6.009], [0.044, 4.913, 8.387], [10.23, 0.444, 9.727], [2.219, 5.864, 12.022], [7.718, 0.558, 10.48], [6.931, 6.024, 12.06], [3.863, 0.638, 10.638], [4.617, 9.996, 6.177], [5.6, 1.878, 5.663], [1.66, 4.864, 8.443], [2.139, 3.711, 7.411], [0.833, 4.512, 17.625], [6.936, 8.544, 11.281], [8.353, 5.953, 12.877], [2.462, 8.949, 9.308], [7.954, 4.515, 5.921], [6.276, 7.066, 11.031], [3.749, 8.804, 8.358], [10.024, 2.492, 7.342], [2.183, 3.877, 5.79], [5.927, 2.758, 10.253], [4.959, 3.397, 7.736], [9.979, 9.696, 12.642], [2.614, 7.41, 14.42], [3.728, 3.622, 5.36], [8.817, 10.15, 6.057], [9.662, 0.844, 5.325], [1.021, 2.878, 5.195], [1.15, 9.013, 8.356], [8.727, 7.484, 13.442], [6.48, 6.686, 9.451], [2.187, 6.271, 7.848], [3.058, 8.469, 15.536], [2.465, 4.321, 11.493], [5.723, 0.973, 8.135], [9.749, 8.384, 9.905], [2.581, 10.175, 10.392], [6.803, 7.678, 8.208], [1.872, 5.429, 5.382], [10.202, 9.527, 8.839], [5.679, 7.827, 7.039], [8.07, 0.995, 14.158], [5.149, 3.364, 6.108], [10.038, 2.383, 5.715], [9.385, 9.998, 7.558], [8.171, 4.303, 7.536], [5.798, 0.552, 6.553], [3.707, 1.767, 9.473], [9.48, 3.697, 8.284], [8.848, 3.365, 5.175], [1.569, 3.199, 12.155], [4.233, 8.568, 6.844], [6.723, 9.818, 10.26], [9.004, 2.877, 9.591], [7.244, 10.468, 6.174], [8.555, 5.945, 5.404], [9.135, 7.288, 6.124], [4.047, 4.135, 11.877], [5.136, 2.298, 8.9], [8.223, 7.359, 7.482], [0.26, 7.228, 6.301], [1.817, 6.752, 6.337], [8.934, 8.699, 5.322], [9.102, 1.44, 10.371], [0.926, 1.341, 23.389], [7.716, 2.819, 18.619], [3.52, 3.091, 22.304], [8.005, 10.069, 18.286], [8.769, 6.591, 22.281], [0.995, 7.217, 14.528], [2.404, 4.84, 22.009], [6.727, 9.302, 14.089], [7.649, 4.842, 21.996], [4.763, 4.992, 19.715], [4.891, 3.095, 23.778], [7.333, 10.085, 23.814], [6.185, 1.34, 23.4], [9.032, 6.539, 20.024], [3.521, 6.593, 22.302], [10.393, 4.853, 19.628], [8.767, 10.091, 22.28], [2.078, 3.089, 23.825], [6.057, 3.428, 19.424], [4.201, 10.105, 20.104], [6.746, 1.02, 19.061], [6.186, 4.841, 23.398], [10.136, 3.091, 23.756], [0.93, 4.838, 23.391], [7.075, 10.464, 16.594], [1.816, 0.814, 14.488], [1.248, 1.985, 17.145], [4.931, 1.347, 21.819], [4.931, 8.341, 21.817], [7.334, 6.591, 23.812], [2.076, 6.591, 23.818], [6.213, 5.53, 16.817], [7.65, 8.34, 21.993], [10.178, 1.344, 21.799], [0.999, 3.01, 19.711], [8.907, 2.977, 20.212], [10.178, 8.345, 21.801], [3.184, 3.285, 15.98], [9.579, 5.866, 11.795], [6.187, 8.338, 23.396], [10.361, 7.774, 16.137], [7.334, 3.092, 23.814], [0.93, 8.342, 23.389], [9.378, 8.491, 18.042], [3.519, 10.094, 22.301], [4.89, 10.094, 23.773], [6.176, 6.378, 19.58], [2.075, 10.092, 23.822], [3.034, 1.182, 16.056], [1.043, 6.442, 19.752], [4.873, 1.47, 19.648], [9.319, 1.481, 18.047], [10.137, 6.592, 23.755], [4.89, 6.593, 23.777], [8.907, 4.421, 18.156], [0.039, 1.164, 19.767], [3.736, 6.657, 20.272], [4.954, 8.216, 19.659], [3.743, 4.871, 17.996], [10.153, 3.103, 16.767], [8.767, 3.092, 22.281], [2.464, 3.321, 18.22], [2.402, 1.343, 22.006], [10.178, 4.839, 21.803], [3.91, 1.84, 17.973], [2.405, 8.345, 22.008], [4.928, 4.846, 21.818], [1.08, 10.01, 19.725], [10.134, 10.097, 23.755], [7.649, 1.34, 22.003], [2.678, 10.21, 17.303], [0.172, 8.205, 19.648], [2.832, 8.114, 12.921], [9.439, 1.93, 11.866], [3.526, 6.096, 14.589], [6.724, 8.675, 18.768], [4.637, 4.751, 15.838], [5.182, 10.219, 10.489], [5.265, 2.828, 12.014], [9.008, 10.202, 20.132], [9.468, 9.363, 15.389], [4.02, 8.008, 17.948], [7.84, 2.941, 16.269], [8.567, 9.419, 13.864], [10.013, 2.864, 14.784], [8.064, 2.951, 14.475], [9.041, 6.424, 16.384], [4.757, 0.892, 15.153], [8.265, 4.742, 13.915], [0.545, 1.537, 13.147], [0.004, 7.745, 11.837], [6.448, 0.329, 14.995], [6.288, 2.95, 13.521], [7.738, 6.574, 18.068], [1.345, 7.968, 17.522], [3.622, 3.154, 20.16]]}, "structure_after_r2SCAN": {"cell_angstrom": [10.5, 10.5, 29.0], "elements": "O O O O O Si Si O O O O O O O Si O O Si O O O Si Si Si Si O O Si O O O Si O Si O O O O O O O Si O O O Si O Si O O Si Si O O Si O Si O O Si Si O O O Si O Si O O Si O Si Hf Hf Hf Hf Hf O O O O Hf O O Hf O Hf Hf Hf O O O O Hf O Hf O O O O O O O O O O O O O O O Hf Hf O Hf O Hf O O O Hf O Hf O O O O Hf O Hf O Hf Hf Hf O O O O O O O O O Hf O O O O Ce O Ti O O O O Ti O Ti O O O Ce Ce Ti O Ce O O", "tags": "111011110011111000011110100010110000011011011000010000010010110001100001212121212122212122111222111222212211211212212212111122111111212212212211111111111111111111111111", "positions_angstrom": [[4.038, 1.381, 12.027], [2.236, 7.667, 10.327], [2.271, 4.483, 9.865], [6.349, 4.383, 5.656], [6.94, 9.172, 8.798], [3.073, 7.122, 11.626], [2.606, 8.593, 17.07], [4.621, 7.04, 11.299], [3.03, 7.819, 6.009], [0.044, 4.913, 8.387], [10.221, 0.451, 9.733], [2.156, 5.829, 11.995], [7.695, 0.547, 10.455], [6.887, 5.989, 11.999], [3.841, 0.618, 10.614], [4.617, 9.996, 6.177], [5.6, 1.878, 5.663], [1.66, 4.864, 8.443], [2.139, 3.711, 7.411], [0.633, 4.434, 17.57], [6.891, 8.533, 11.278], [8.297, 5.941, 12.834], [2.456, 8.921, 9.302], [7.954, 4.515, 5.921], [6.219, 7.061, 11.015], [3.749, 8.804, 8.358], [10.024, 2.492, 7.342], [2.183, 3.877, 5.79], [5.895, 2.742, 10.24], [4.959, 3.397, 7.736], [9.881, 9.688, 12.609], [2.447, 7.389, 14.364], [3.728, 3.622, 5.36], [8.817, 10.15, 6.057], [9.662, 0.844, 5.325], [1.021, 2.878, 5.195], [1.15, 9.013, 8.356], [8.618, 7.472, 13.408], [6.429, 6.688, 9.435], [2.187, 6.271, 7.848], [2.907, 8.449, 15.467], [2.434, 4.294, 11.474], [5.723, 0.973, 8.135], [9.743, 8.399, 9.91], [2.57, 10.136, 10.395], [6.803, 7.678, 8.208], [1.872, 5.429, 5.382], [10.202, 9.527, 8.839], [5.679, 7.827, 7.039], [7.934, 0.936, 14.053], [5.149, 3.364, 6.108], [10.038, 2.383, 5.715], [9.385, 9.998, 7.558], [8.171, 4.303, 7.536], [5.798, 0.552, 6.553], [3.677, 1.735, 9.438], [9.48, 3.697, 8.284], [8.848, 3.365, 5.175], [1.537, 3.155, 12.096], [4.233, 8.568, 6.844], [6.702, 9.806, 10.25], [8.994, 2.874, 9.583], [7.244, 10.468, 6.174], [8.555, 5.945, 5.404], [9.135, 7.288, 6.124], [4.01, 4.131, 11.883], [5.11, 2.286, 8.888], [8.223, 7.359, 7.482], [0.26, 7.228, 6.301], [1.817, 6.752, 6.337], [8.934, 8.699, 5.322], [9.07, 1.436, 10.359], [0.69, 1.28, 23.307], [7.506, 2.762, 18.526], [3.285, 3.03, 22.222], [7.774, 10.01, 18.209], [8.533, 6.53, 22.199], [0.82, 7.237, 14.428], [2.168, 4.778, 21.927], [6.562, 9.294, 14.068], [7.413, 4.781, 21.914], [4.558, 4.934, 19.651], [4.656, 3.034, 23.696], [7.098, 10.024, 23.732], [5.95, 1.278, 23.318], [8.79, 6.489, 19.935], [3.286, 6.532, 22.219], [10.161, 4.82, 19.565], [8.531, 10.03, 22.198], [1.842, 3.027, 23.743], [5.828, 3.374, 19.278], [3.991, 10.044, 20.006], [6.538, 0.96, 19.007], [5.95, 4.78, 23.316], [9.9, 3.029, 23.674], [0.694, 4.777, 23.309], [6.906, 10.527, 16.507], [1.671, 0.662, 14.447], [1.036, 1.873, 17.158], [4.695, 1.286, 21.737], [4.695, 8.28, 21.735], [7.099, 6.53, 23.73], [1.841, 6.53, 23.736], [6.015, 5.412, 16.722], [7.414, 8.279, 21.911], [9.942, 1.283, 21.717], [0.758, 2.963, 19.678], [8.659, 2.915, 20.129], [9.943, 8.284, 21.719], [2.851, 3.233, 15.917], [9.548, 5.88, 11.779], [5.952, 8.277, 23.314], [10.141, 7.761, 16.055], [7.098, 3.031, 23.732], [0.694, 8.281, 23.307], [9.149, 8.43, 17.929], [3.283, 10.033, 22.218], [4.654, 10.033, 23.69], [5.958, 6.324, 19.482], [1.84, 10.03, 23.74], [2.846, 1.127, 16.024], [0.793, 6.415, 19.666], [4.666, 1.403, 19.568], [9.094, 1.412, 17.98], [9.901, 6.531, 23.673], [4.654, 6.531, 23.695], [8.697, 4.372, 18.079], [-0.187, 1.112, 19.69], [3.517, 6.59, 20.186], [4.742, 8.151, 19.576], [3.527, 4.793, 17.931], [9.973, 3.021, 16.72], [8.531, 3.03, 22.199], [2.238, 3.25, 18.198], [2.167, 1.282, 21.924], [9.942, 4.778, 21.721], [3.721, 1.813, 17.888], [2.169, 8.283, 21.926], [4.693, 4.784, 21.736], [0.844, 9.957, 19.65], [9.898, 10.036, 23.672], [7.414, 1.279, 21.921], [2.529, 10.155, 17.271], [-0.1, 8.17, 19.586], [2.697, 8.092, 12.869], [9.343, 1.925, 11.87], [3.321, 6.058, 14.543], [6.485, 8.612, 18.615], [4.362, 4.658, 15.819], [5.166, 10.214, 10.472], [5.214, 2.81, 11.981], [8.786, 10.11, 20.043], [9.28, 9.379, 15.328], [3.801, 7.918, 17.878], [7.716, 2.894, 16.154], [8.396, 9.447, 13.802], [9.916, 2.77, 14.73], [7.99, 2.908, 14.378], [8.856, 6.38, 16.274], [4.589, 0.978, 15.111], [8.21, 4.7, 13.832], [0.482, 1.505, 13.1], [-0.048, 7.765, 11.872], [6.272, 0.365, 14.91], [6.209, 2.88, 13.49], [7.51, 6.499, 17.947], [1.139, 7.93, 17.403], [3.402, 3.088, 20.084]]}, "run_times": ["melt and quench of 2 cells with the learned potential PET-MAD, 64 runs (168 atoms): 2,435 to 5,540 s each on 4 vCPUs (AMD EPYC, Intel Xeon).", "r²SCAN relaxation, 128 runs (168 atoms): 388 to 6,854 s each on 16 vCPUs (AMD EPYC, Intel Xeon).", "HSE06 single point, 3 runs (168 atoms): 588 to 840 s each on 16 vCPUs (AMD EPYC)."]}